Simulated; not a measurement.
{"formula": "FePd8Ga2", "space_group": "C2/m", "property": "orbital make-up of the electronic states", "method": {"name": "r²SCAN, with Löwdin's projections of the states", "program": "our DFT code", "known_error": "In our tests on 61 crystals, our DFT code and VASP agreed within 0.05 eV on a centre and 1 point on a share nine times in ten, but another choice of orbitals often changes a share by 10 to 60% of itself, and typically moves a centre by 0.1 eV, or by 0.3 for an early metal's d and 0.7 for a metal's p."}, "notes": ["Our DFT code projects the states on free atoms' orbitals, made orthogonal by Löwdin's method, and our own script averages over energy, so counts and shares are approximate.", "A shell's centre is the mean energy of the middle 80% of its filled states, over all its element's atoms, and its marks are the means around their 10% and 90% points. Its count includes its share of the bonds, so a formally empty shell has one too.", "Energies are from the Fermi level, and states are counted down to −12 eV, or −17 for Ga 4s and Ga 4p. A shell may have gaps between its marks, so its centre is a mean and needn't be a level. Weight in a distant band can pull a mark far out, and the centre too.", "Densities of states are of both spins, and are converged to about 5%, except beside narrow peaks and in dips. Those at the Fermi level are averaged over about 0.1 eV, so beside a steep edge they take in its tail.", "The rest of the states lies in shells that aren't named, such as most elements' outer s, or in no orbital, as between the atoms. Most metals' empty p shells aren't projected on, so their neighbours' counts and shares take in part of that weight.", "The remaining notes are on the crystal's structure and ground state.", "r²SCAN puts the magnetic metals Cr, Fe and Co too low in energy beside many of their compounds, so one that has been made can seem unstable, most of all where that element is among its competing phases.", "r²SCAN can give a metal moments that are too large, or that the real one lacks, and can choose the wrong order."], "caution": "The crystal's structure or ground state is in some doubt; see the notes after the results.", "values": {"filled_shells": {"Fe 3d": {"electrons_per_atom": 6.3, "centre_eV": -3.93, "lower_mark_eV": -5.3, "upper_mark_eV": -1.1}, "Pd 4d": {"electrons_per_atom": 9.3, "centre_eV": -2.86, "lower_mark_eV": -4.9, "upper_mark_eV": -1.0}, "Ga 4s": {"electrons_per_atom": 1.1, "centre_eV": -7.17, "lower_mark_eV": -9.0, "upper_mark_eV": -2.0}, "Ga 4p": {"electrons_per_atom": 2.0, "centre_eV": -3.95, "lower_mark_eV": -6.3, "upper_mark_eV": -0.9}}, "states_at_the_fermi_level_per_eV_per_atom": 0.46, "mean_states_per_eV_per_atom_in_ranges_from_the_fermi_level": {"−1.5 to 0 eV": 1.05, "−0.3 to 0 eV": 0.55, "0 to 0.3 eV": 0.45, "0 to 1.5 eV": 0.49}, "shares_at_the_fermi_level_percent": {"Pd 4d": 47, "Fe 3d": 20, "Ga 4p": 12, "Ga 4s": 3, "the rest": 18}, "states_at_the_fermi_level_per_eV_per_atom_of_its_element": {"Fe 3d": 0.99, "Pd 4d": 0.3, "Ga 4s": 0.086, "Ga 4p": 0.32}}, "structure": {"cell": {"a": 13.563, "b": 4.075, "c": 6.204, "beta": 110.19}, "sites": [["Fe", "2a", 0, 0, 0], ["Pd", "4i", 0.1037, 0, 0.4601], ["Pd", "4i", 0.1744, 0, 0.9298], ["Pd", "4i", 0.3443, 0, 0.7821], ["Pd", "4i", 0.4624, 0, 0.2625], ["Ga", "4i", 0.2874, 0, 0.3404]], "relaxed_in": "r²SCAN", "starting_structure": "a calculated one from the Alexandria database"}, "ground_state": {"method": "r²SCAN", "program": "our DFT code", "energy_above_hull_meV_per_atom": 48, "magnetic_order": "ferromagnetic", "kind_of_order_is_decided_in_this_method": false}, "notes_on_the_results": {"notes": ["Within 1.5 eV of the Fermi level the density of states, per eV and atom and averaged over about 0.1 eV, is highest (1.72) at the lower end of that range. Within 1.5 eV of the Fermi level it is lowest (0.39) at +0.30 eV.", "The remaining notes are on the crystal's structure and ground state.", "The magnetic order is undecided, since the lowest states are too close to rank with confidence."]}, "run_times": {"this_property": ["Our DFT code, r²SCAN single point with density of states (11 atoms, 486 k-points, 3,179-point k-mesh for the density of states, spin-polarised): 3.3 min on 16 vCPUs (AMD EPYC)."]}}